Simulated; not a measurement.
{"formula": "SrFeO2", "space_group": "P4/mmm", "property": "orbital make-up of the electronic states", "method": {"name": "r²SCAN+U (U = 2.5 eV on Fe), with Löwdin's projections of the states", "program": "our DFT code", "known_error": "In our tests on eleven compounds of Cr to Ni, VASP's U, which acts on other orbitals than our DFT code's, gave the d states 1 to 9 points more of the valence edge, in one made the lowest empty state another band's, and moved the d states' centre up by up to 0.4 eV and the anion's p down by up to 0.6 in the five where those were compared, while another choice of orbitals often changes a share by 10 to 60% of itself."}, "notes": ["Our DFT code projects the states on free atoms' orbitals, made orthogonal by Löwdin's method, and our own script averages over energy, so counts and shares are approximate.", "A shell's centre is the mean energy of the middle 80% of its filled states, over all its element's atoms, and its marks are the means around their 10% and 90% points. Its count includes its share of the bonds, so a formally empty shell has one too.", "What a shell has below the lowest energy that is counted, as in the 2s bands of N, O and F, is left out, so its count can be short.", "Energies are from the valence-band top, and states are counted down to −12 eV. A shell may have gaps between its marks, so its centre is a mean and needn't be a level. Weight in a distant band can pull a mark far out, and the centre too.", "The U lowers the filled states of the shell that it acts on and raises the empty ones, so these figures depend on its size.", "The shares of the highest filled and the lowest empty state are means over any states that are degenerate with them. Those within 0.3 eV can differ, since a flatter band nearby can outweigh that state.", "The rest of the states lies in shells that aren't named, such as most elements' outer s, or in no orbital, as between the atoms. Most metals' empty p shells aren't projected on, so their neighbours' counts and shares take in part of that weight.", "The empty d shell of Sr is projected on for the shares, and not for the counts.", "The d shell of Sr is wide enough to take in part of the neighbours' states, so its weight in the filled states can be too high.", "The remaining notes are on the crystal's structure and ground state.", "In our tests on oxides, the gap in r²SCAN with a U missed measured ones by 0.5 eV on average, and was about as often too wide as too narrow.", "r²SCAN+U can choose the wrong magnetic order, or give one to a crystal that really has none."], "caution": "The crystal's structure or ground state is in some doubt; see the notes after the results.", "values": {"filled_shells": {"Fe 3d": {"electrons_per_atom": 6.1, "centre_eV": -3.97, "lower_mark_eV": -5.8, "upper_mark_eV": -0.8}, "O 2p": {"electrons_per_atom": 5.3, "centre_eV": -2.91, "lower_mark_eV": -5.4, "upper_mark_eV": -1.3}}, "shares_within_0.3_eV_of_the_valence_band_top_percent": {"O 2p": 61, "Fe 3d": 33, "the rest": 6}, "shares_within_0.3_eV_of_the_conduction_band_bottom_percent": {"Sr 4d": 85, "Fe 3d": 3, "O 2p": 1, "the rest": 11}, "shares_of_the_highest_filled_state_percent": {"O 2p": 67, "Fe 3d": 29, "the rest": 4}, "shares_of_the_lowest_empty_state_percent": {"Sr 4d": 91, "the rest": 9}}, "structure": {"cell": {"a": 4.006, "c": 3.456}, "sites": [["Sr", "1a", 0, 0, 0], ["Fe", "1d", 0.5, 0.5, 0.5], ["O", "2e", 0, 0.5, 0.5]], "relaxed_in": "r²SCAN+U (U = 2.5 eV on Fe)", "starting_structure": "a measured one from the Crystallography Open Database"}, "ground_state": {"method": "r²SCAN+U", "program": "our DFT code", "energy_above_hull_meV_per_atom": 26, "magnetic_order": "antiferromagnetic"}, "notes_on_the_results": {"notes": ["The remaining notes are on the crystal's structure and ground state.", "The lowest calculated mixture of competing phases rests on the fitted energy of Fe, with which that metal's compounds are usually off by 0.1 eV for each of its atoms, and seldom by over 0.3. Alloys and other metal-rich compounds of Fe are left out in r²SCAN+U, and one of them might lower the mixture.", "The electrons with a U may settle in several states, and this is the lowest that a search found in this cell."]}, "run_times": {"this_property": ["Our DFT code, r²SCAN+U single point with density of states, 2 runs (8 atoms, 6×6×6 k-mesh, 14×14×14 k-mesh for the density of states, spin-polarised): 10 to 13 s each on 16 vCPUs (AMD EPYC).", "Of these, the runs added for the analysis of the shells (methods run: r²SCAN+U) used 3.5 vCPU-minutes.", "Of these, the runs added for the analysis of the band edges (methods run: r²SCAN+U) used 2.7 vCPU-minutes.", "A calculation may also rest on runs that weren't added for it."]}}